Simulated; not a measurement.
{"formula": "Ca3AlN3", "space_group": "P2_1/c", "property": "effective masses", "method": {"name": "r²SCAN without spin–orbit coupling or phonons, as the bare bands' conductivity masses, averaged over each edge's carriers at 300 K", "program": "The DFT code and BoltzTraP2 26.3.1"}, "notes": ["A carrier's mass is the harmonic mean over directions.", "The distance to the next band is the least at one k-point, among the states within 0.1 eV of the edge.", "Coordinates of k are in the reciprocal axes of the conventional cell.", "The remaining notes are on the crystal's structure and ground state.", "The gap in r²SCAN is typically 20 to 30% too narrow, by our tests."], "caution": "Some of these results are doubtful; see the notes after them.", "values": {"electron_mass_mₑ": 0.45, "electron_masses_by_direction_mₑ": {"at 13° from c": 0.4, "along b": 0.43, "at 13° from the normal to the bc plane": 0.53}, "electron_density_of_states_mass_mₑ": 0.42, "effective_density_of_conduction_states_at_300_K_per_cm3": 6.9e+18, "conduction_bottom_at": "Γ", "distance_to_the_next_conduction_band_eV": 0.15, "hole_mass_mₑ": 5.1, "hole_masses_by_direction_mₑ": {"at 41° from the normal to the bc plane": 3.9, "at 41° from c": 5.1, "along b": 7.4}, "hole_density_of_states_mass_mₑ": 8.7, "effective_density_of_valence_states_at_300_K_per_cm3": 6.4e+20, "valence_top_at": "near k = (0.45, 0.02, 0.39)", "distance_to_the_next_valence_band_eV": 0.0}, "structure": {"cell": {"a": 6.854, "b": 6.099, "c": 9.761, "beta": 93.83}, "sites": [["Ca", "4e", 0.076, 0.1419, 0.1494], ["Ca", "4e", 0.3529, 0.7175, 0.8047], ["Ca", "4e", 0.3729, 0.2069, 0.9238], ["Al", "4e", 0.1602, 0.5904, 0.0601], ["N", "4e", 0.1033, 0.0388, 0.3823], ["N", "4e", 0.2584, 0.6242, 0.5288], ["N", "4e", 0.3397, 0.0685, 0.6762]], "relaxed_in": "r²SCAN", "starting_structure": "a calculated one from the Materials Project"}, "ground_state": {"method": "r²SCAN", "program": "dft", "energy_above_hull_meV_per_atom": 0, "magnetic_order": "none"}, "notes_on_the_results": {"on_the_method": {"known_error": "We have no test on bands as narrow as its holes', whose masses depend strongly on the functional, and whose real carriers often hop as small polarons, while in our tests the electrons' masses of 12 semiconductors were 8% off HSE06's."}}, "run_times": {"this_property": ["r²SCAN single point with band energies, 5 runs (28 atoms, 24 k-points): from 10 s (bands at 46 k-points) to 56 s (bands at 255 k-points) on 16 vCPUs, summing to 2.9 min.", "r²SCAN single point with band energies, 2 runs (28 atoms, 24 k-points): 15 s (bands at 1 k-point) and 18 s (bands at 5 k-points) on 4 vCPUs (Intel Xeon).", "BoltzTraP2, band interpolation and Boltzmann transport (28 atoms, 13 bands, 546 irreducible k-points): 28 s on 4 vCPUs (AMD EPYC).", "Together these used 51 vCPU-minutes."]}}